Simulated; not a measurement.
{"series": "On surfaces of HfF₄, a metal atom takes 2 HCOO in exchange for the surface's halide", "what_changes": "the face or the site", "about": "These values are gathered from the members' own records, and the series may have further members that aren't given here. A pair of members is compared in the methods that have both. The methods disagree on it if two put it in opposite orders, each by more than any stated margin, and it's otherwise too close to tell if one is within that margin. Signs are counted likewise. A percentage is null where the mean size is within the margin. Agreement between methods doesn't show that they're right.", "quantities": [{"quantity": "the energy to take up the last ligand from its acid, in eV", "methods_and_checks": ["A model of a step in thermal atomic layer etching. Materials and reagents are varied systematically, so this pair needn't be a known or workable etch. Each value is the energy of its equation's right side less the left, so a large positive one is a very unfavourable step. What isn't in square brackets is a gas. Each gas is the one written molecule, though some would condense or form dimers, as those of Al and Ga do strongly. Plane-wave PAW DFT, with no zero-point terms. Learned potentials proposed the structures, r²SCAN+rVV10 converged them, and any other method is a single point on those. RPBE has no dispersion term, so can put a state that dispersion binds, as it does a large adsorbed molecule, far too high. This sort missed our check against the temperatures at which chlorosilanes and TiCl₄ begin to etch fluoride powders, which tests only an order. Over 17 cases, the energy of an atom's whole removal from one flat face in r²SCAN+rVV10 put 28 of 38 like pairs (74%) in the measured order, where the mark was 75% and chance gives 50%. Those cases rest on seven slabs, and no other ligand or sort of surface was tested. With two or more ligands on the atom, one search alone can miss a far lower form. "], "members": [{"member": "HfF₄(100)", "note": "[Hf with 1 HCOO] + HCOOH → [Hf with 2 HCOO] + HF.", "r²SCAN+rVV10": -0.31, "HSE06-D3(BJ)": -0.27, "rev-vdW-DF2": -0.1, "RPBE": 0.5, "ωB97M-V": -0.38}, {"member": "HfF₄(100) with one added HfF₄ unit", "note": "[Hf with 1 HCOO] + HCOOH → [Hf with 2 HCOO] + HF. It starts from a rebuilt surface, 0.09 eV below the prepared one in r²SCAN+rVV10, in which the Hf atom has 6 F as neighbours. HSE06-D3(BJ), rev-vdW-DF2 and above all RPBE put the prepared surface below the rebuilt one, which shifts their values wherever only one side is rebuilt. With 1 HCOO, 1 of the surface's own F has gone to a new site, and that state's energy includes this, on which the methods can differ much.", "r²SCAN+rVV10": -0.4, "HSE06-D3(BJ)": -0.34, "rev-vdW-DF2": -0.3, "RPBE": 0.23, "ωB97M-V": -0.52}, {"member": "amorphous HfF₄", "note": "[Hf with 1 HCOO] + HCOOH → [Hf with 2 HCOO] + HF. Its own record lists a doubt.", "r²SCAN+rVV10": -0.33, "HSE06-D3(BJ)": -0.33, "rev-vdW-DF2": -0.25, "RPBE": 0.24, "ωB97M-V": -0.43}], "agreement": {"margin": 0.03, "all methods but RPBE": {"on_each_member's_sign": {"agree": 3, "disagree": 0}, "on_each_pair's_order": {"agree": 1, "disagree": 0, "too_close_to_tell": 2}}, "all methods": {"on_each_member's_sign": {"agree": 0, "disagree": 3}, "on_each_pair's_order": {"agree": 1, "disagree": 0, "too_close_to_tell": 2}}, "HSE06-D3(BJ) against r²SCAN+rVV10": {"on_each_member's_sign": {"agree": 3, "disagree": 0}, "on_each_pair's_order": {"agree": 1, "disagree": 0, "too_close_to_tell": 2}, "mean_difference": 0.0333, "mean_absolute_difference_as_percent_of_the_mean_size": 9.6, "mean_absolute_difference_in_changes_between_members_as_percent_of_their_mean_size": 66.7}, "rev-vdW-DF2 against r²SCAN+rVV10": {"on_each_member's_sign": {"agree": 3, "disagree": 0}, "on_each_pair's_order": {"agree": 2, "disagree": 0, "too_close_to_tell": 1}, "mean_difference": 0.13, "mean_absolute_difference_as_percent_of_the_mean_size": 37.5, "mean_absolute_difference_in_changes_between_members_as_percent_of_their_mean_size": 144.4}, "ωB97M-V against r²SCAN+rVV10": {"on_each_member's_sign": {"agree": 3, "disagree": 0}, "on_each_pair's_order": {"agree": 2, "disagree": 0, "too_close_to_tell": 1}, "mean_difference": -0.0967, "mean_absolute_difference_as_percent_of_the_mean_size": 27.9, "mean_absolute_difference_in_changes_between_members_as_percent_of_their_mean_size": 55.6}, "RPBE against r²SCAN+rVV10": {"on_each_member's_sign": {"agree": 0, "disagree": 3}, "on_each_pair's_order": {"agree": 1, "disagree": 0, "too_close_to_tell": 2}, "mean_difference": 0.67, "mean_absolute_difference_as_percent_of_the_mean_size": 193.3, "mean_absolute_difference_in_changes_between_members_as_percent_of_their_mean_size": 266.7}}}, {"quantity": "the energy for the atom to leave with its ligands, in eV", "methods_and_checks": ["A model of a step in thermal atomic layer etching. Materials and reagents are varied systematically, so this pair needn't be a known or workable etch. Each value is the energy of its equation's right side less the left, so a large positive one is a very unfavourable step. What isn't in square brackets is a gas. Each gas is the one written molecule, though some would condense or form dimers, as those of Al and Ga do strongly. Plane-wave PAW DFT, with no zero-point terms. Learned potentials proposed the structures, r²SCAN+rVV10 converged them, and any other method is a single point on those. RPBE has no dispersion term, so can put a state that dispersion binds, as it does a large adsorbed molecule, far too high. This sort missed our check against the temperatures at which chlorosilanes and TiCl₄ begin to etch fluoride powders, which tests only an order. Over 17 cases, the energy of an atom's whole removal from one flat face in r²SCAN+rVV10 put 28 of 38 like pairs (74%) in the measured order, where the mark was 75% and chance gives 50%. Those cases rest on seven slabs, and no other ligand or sort of surface was tested. With two or more ligands on the atom, one search alone can miss a far lower form. "], "members": [{"member": "HfF₄(100)", "note": "[Hf with 2 HCOO] → [vacancy] + HfF₂(HCOO)₂.", "r²SCAN+rVV10": 4.86, "HSE06-D3(BJ)": 4.39, "rev-vdW-DF2": 3.65, "RPBE": 0.87, "ωB97M-V": 4.92}, {"member": "HfF₄(100) with one added HfF₄ unit", "note": "[Hf with 2 HCOO] → [vacancy] + HfF₂(HCOO)₂. It starts from a rebuilt surface, 0.09 eV below the prepared one in r²SCAN+rVV10, in which the Hf atom has 6 F as neighbours. HSE06-D3(BJ), rev-vdW-DF2 and above all RPBE put the prepared surface below the rebuilt one, which shifts their values wherever only one side is rebuilt.", "r²SCAN+rVV10": 3.55, "HSE06-D3(BJ)": 3.04, "rev-vdW-DF2": 2.64, "RPBE": 0.23, "ωB97M-V": 3.68}, {"member": "amorphous HfF₄", "note": "[Hf with 2 HCOO] → [vacancy] + HfF₂(HCOO)₂. Its own record lists a doubt.", "r²SCAN+rVV10": 3.99, "HSE06-D3(BJ)": 3.72, "rev-vdW-DF2": 3.15, "RPBE": 1.03, "ωB97M-V": 4.11}], "agreement": {"margin": 0.03, "all methods but RPBE": {"on_each_member's_sign": {"agree": 3, "disagree": 0}, "on_each_pair's_order": {"agree": 3, "disagree": 0}}, "all methods": {"on_each_member's_sign": {"agree": 3, "disagree": 0}, "on_each_pair's_order": {"agree": 2, "disagree": 1}}, "HSE06-D3(BJ) against r²SCAN+rVV10": {"on_each_member's_sign": {"agree": 3, "disagree": 0}, "on_each_pair's_order": {"agree": 3, "disagree": 0}, "mean_difference": -0.417, "mean_absolute_difference_as_percent_of_the_mean_size": 10.1, "mean_absolute_difference_in_changes_between_members_as_percent_of_their_mean_size": 18.3}, "rev-vdW-DF2 against r²SCAN+rVV10": {"on_each_member's_sign": {"agree": 3, "disagree": 0}, "on_each_pair's_order": {"agree": 3, "disagree": 0}, "mean_difference": -0.987, "mean_absolute_difference_as_percent_of_the_mean_size": 23.9, "mean_absolute_difference_in_changes_between_members_as_percent_of_their_mean_size": 28.2}, "ωB97M-V against r²SCAN+rVV10": {"on_each_member's_sign": {"agree": 3, "disagree": 0}, "on_each_pair's_order": {"agree": 3, "disagree": 0}, "mean_difference": 0.103, "mean_absolute_difference_as_percent_of_the_mean_size": 2.5, "mean_absolute_difference_in_changes_between_members_as_percent_of_their_mean_size": 5.3}, "RPBE against r²SCAN+rVV10": {"on_each_member's_sign": {"agree": 3, "disagree": 0}, "on_each_pair's_order": {"agree": 2, "disagree": 1}, "mean_difference": -3.42, "mean_absolute_difference_as_percent_of_the_mean_size": 82.8, "mean_absolute_difference_in_changes_between_members_as_percent_of_their_mean_size": 78.6}}}, {"quantity": "the energy of the whole removal from this site, in eV", "methods_and_checks": ["A model of a step in thermal atomic layer etching. Materials and reagents are varied systematically, so this pair needn't be a known or workable etch. Each value is the energy of its equation's right side less the left, so a large positive one is a very unfavourable step. What isn't in square brackets is a gas. Each gas is the one written molecule, though some would condense or form dimers, as those of Al and Ga do strongly. Plane-wave PAW DFT, with no zero-point terms. Learned potentials proposed the structures, r²SCAN+rVV10 converged them, and any other method is a single point on those. RPBE has no dispersion term, so can put a state that dispersion binds, as it does a large adsorbed molecule, far too high. This sort missed our check against the temperatures at which chlorosilanes and TiCl₄ begin to etch fluoride powders, which tests only an order. Over 17 cases, the energy of an atom's whole removal from one flat face in r²SCAN+rVV10 put 28 of 38 like pairs (74%) in the measured order, where the mark was 75% and chance gives 50%. Those cases rest on seven slabs, and no other ligand or sort of surface was tested. With two or more ligands on the atom, one search alone can miss a far lower form. "], "members": [{"member": "HfF₄(100)", "note": "[surface] + 2 HCOOH → [vacancy] + HfF₂(HCOO)₂ + 2 HF.", "r²SCAN+rVV10": 3.94, "HSE06-D3(BJ)": 3.57, "rev-vdW-DF2": 3.14, "RPBE": 1.59, "ωB97M-V": 3.9}, {"member": "HfF₄(100) with one added HfF₄ unit", "note": "[surface] + 2 HCOOH → [vacancy] + HfF₂(HCOO)₂ + 2 HF. It starts from a rebuilt surface, 0.09 eV below the prepared one in r²SCAN+rVV10, in which the Hf atom has 6 F as neighbours. HSE06-D3(BJ), rev-vdW-DF2 and above all RPBE put the prepared surface below the rebuilt one, which shifts their values wherever only one side is rebuilt.", "r²SCAN+rVV10": 2.5, "HSE06-D3(BJ)": 1.94, "rev-vdW-DF2": 1.71, "RPBE": 0.0, "ωB97M-V": 2.49}, {"member": "amorphous HfF₄", "note": "[surface] + 2 HCOOH → [vacancy] + HfF₂(HCOO)₂ + 2 HF. Its own record lists a doubt.", "r²SCAN+rVV10": 3.28, "HSE06-D3(BJ)": 3.06, "rev-vdW-DF2": 2.67, "RPBE": 1.5, "ωB97M-V": 3.27}], "agreement": {"margin": 0.03, "all methods but RPBE": {"on_each_member's_sign": {"agree": 3, "disagree": 0}, "on_each_pair's_order": {"agree": 3, "disagree": 0}}, "all methods": {"on_each_member's_sign": {"agree": 2, "disagree": 0, "too_close_to_tell": 1}, "on_each_pair's_order": {"agree": 3, "disagree": 0}}, "HSE06-D3(BJ) against r²SCAN+rVV10": {"on_each_member's_sign": {"agree": 3, "disagree": 0}, "on_each_pair's_order": {"agree": 3, "disagree": 0}, "mean_difference": -0.383, "mean_absolute_difference_as_percent_of_the_mean_size": 11.8, "mean_absolute_difference_in_changes_between_members_as_percent_of_their_mean_size": 23.6}, "rev-vdW-DF2 against r²SCAN+rVV10": {"on_each_member's_sign": {"agree": 3, "disagree": 0}, "on_each_pair's_order": {"agree": 3, "disagree": 0}, "mean_difference": -0.733, "mean_absolute_difference_as_percent_of_the_mean_size": 22.6, "mean_absolute_difference_in_changes_between_members_as_percent_of_their_mean_size": 13.2}, "ωB97M-V against r²SCAN+rVV10": {"on_each_member's_sign": {"agree": 3, "disagree": 0}, "on_each_pair's_order": {"agree": 3, "disagree": 0}, "mean_difference": -0.02, "mean_absolute_difference_as_percent_of_the_mean_size": 0.6, "mean_absolute_difference_in_changes_between_members_as_percent_of_their_mean_size": 2.1}, "RPBE against r²SCAN+rVV10": {"on_each_member's_sign": {"agree": 2, "disagree": 0, "too_close_to_tell": 1}, "on_each_pair's_order": {"agree": 3, "disagree": 0}, "mean_difference": -2.21, "mean_absolute_difference_as_percent_of_the_mean_size": 68.2, "mean_absolute_difference_in_changes_between_members_as_percent_of_their_mean_size": 50.0}}}]}